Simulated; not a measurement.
{"formula": "TaCo9Al2", "space_group": "P4/mmm", "property": "orbital make-up of the electronic states", "method": {"name": "r²SCAN, with Löwdin's projections of the states", "program": "our DFT code", "known_error": "In our tests on 61 crystals, our DFT code and VASP agreed within 0.05 eV on a centre and 1 point on a share nine times in ten, but another choice of orbitals often changes a share by 10 to 60% of itself, and typically moves a centre by 0.1 eV, or by 0.3 for an early metal's d and 0.7 for a metal's p."}, "notes": ["Our DFT code projects the states on free atoms' orbitals, made orthogonal by Löwdin's method, and our own script averages over energy, so counts and shares are approximate.", "A shell's centre is the mean energy of the middle 80% of its filled states, over all its element's atoms, and its marks are the means around their 10% and 90% points. Its count includes its share of the bonds, so a formally empty shell has one too.", "Energies are from the Fermi level, and states are counted down to −12 eV, or −17 for Ta 5d and Al 3p. A shell may have gaps between its marks, so its centre is a mean and needn't be a level. Weight in a distant band can pull a mark far out, and the centre too.", "Densities of states are of both spins, and are converged to about 5%, except beside narrow peaks and in dips. Those at the Fermi level are averaged over about 0.1 eV, so beside a steep edge they take in its tail.", "The rest of the states lies in shells that aren't named, such as most elements' outer s, or in no orbital, as between the atoms. Most metals' empty p shells aren't projected on, so their neighbours' counts and shares take in part of that weight.", "These states are calculated without spin–orbit coupling, which would split Ta 5d.", "The remaining notes are on the crystal's structure and ground state.", "r²SCAN puts the magnetic metals Cr, Fe and Co too low in energy beside many of their compounds, so one that has been made can seem unstable, most of all where that element is among its competing phases.", "r²SCAN can give a metal moments that are too large, or that the real one lacks, and can choose the wrong order."], "caution": "The crystal's structure or ground state is in some doubt; see the notes after the results.", "structure": {"cell": {"a": 3.998, "c": 8.813}, "sites": [["Ta", "1a", 0, 0, 0], ["Co", "1c", 0.5, 0.5, 0], ["Co", "2e", 0, 0.5, 0.5], ["Co", "2h", 0.5, 0.5, 0.3385], ["Co", "4i", 0, 0.5, 0.1776], ["Al", "2g", 0, 0, 0.34]], "relaxed_in": "r²SCAN", "starting_structure": "a guess, made by putting other elements into another crystal's structure, and relaxing or resizing it with learned potentials"}, "values": {"filled_shells": {"Ta 5d": {"electrons_per_atom": 4.1, "centre_eV": -3.48, "lower_mark_eV": -5.6, "upper_mark_eV": -1.0}, "Co 3d": {"electrons_per_atom": 7.8, "centre_eV": -2.89, "lower_mark_eV": -4.9, "upper_mark_eV": -1.1}, "Al 3p": {"electrons_per_atom": 2.7, "centre_eV": -4.31, "lower_mark_eV": -7.4, "upper_mark_eV": -1.2}}, "states_at_the_fermi_level_per_eV_per_atom": 0.59, "mean_states_per_eV_per_atom_in_ranges_from_the_fermi_level": {"−1.5 to 0 eV": 0.74, "−0.3 to 0 eV": 0.52, "0 to 0.3 eV": 0.79, "0 to 1.5 eV": 0.87}, "shares_at_the_fermi_level_percent": {"Co 3d": 73, "Ta 5d": 11, "Al 3p": 8, "the rest": 9}, "states_at_the_fermi_level_per_eV_per_atom_of_its_element": {"Ta 5d": 0.75, "Co 3d": 0.57, "Al 3p": 0.28}}, "ground_state": {"method": "r²SCAN", "program": "our DFT code", "energy_above_hull_meV_per_atom": 84, "magnetic_order": "ferromagnetic"}, "notes_on_the_results": {"notes": ["Within 1.5 eV of the Fermi level the density of states, per eV and atom and averaged over about 0.1 eV, is highest (1.52) at +0.55 eV. It stays above half of that from +0.12 to +0.97 eV. Within 1.5 eV of the Fermi level it is lowest (0.33) at +1.30 eV.", "The remaining notes are on the crystal's structure and ground state.", "The crystal's relaxation moved far from the starting structure."]}, "run_times": {"this_property": ["Our DFT code, r²SCAN single point with density of states (12 atoms, 324 k-points, 2,312-point k-mesh for the density of states, spin-polarised): 24 s on 16 vCPUs (AMD EPYC)."]}}